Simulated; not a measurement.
{"formula": "TlBS3", "space_group": "Cc", "property": "spin–orbit splittings at the band edges", "method": {"name": "r²SCAN with spin–orbit coupling", "program": "dft", "known_error": "In our tests on 11 semiconductors with no atom heavier than tellurium, r²SCAN's split-off energies were typically 5% under the measured ones (in Carrier and Wei, arXiv:cond-mat/0403409), while its gaps are usually too narrow, and its spin splittings have had only one test against measurement (Sakano et al., arXiv:1205.3005)."}, "notes": ["The bands, and so the gap, were made self-consistent with spin–orbit coupling, with no atom moved.", "Coordinates of k are in the reciprocal axes of the conventional cell.", "The remaining notes are on the crystal's structure and ground state.", "The gap in r²SCAN is typically 20 to 30% too narrow, by our tests.", "With spin–orbit coupling a gap in r²SCAN is usually too narrow, so it needn't be nearer the real one than the gap without."], "values": {"r²SCAN_gap_without_the_coupling_eV": 1.9, "r²SCAN_gap_with_the_coupling_eV": 1.79, "valence_top_at": "Γ", "conduction_bottom_at": "near k = (0.07, 1, 0.28)", "valence_spin_splitting_meV": 0, "valence_spin_splitting_coefficient_α_eV_Å": "under 0.05", "conduction_spin_splitting_meV": 40}, "structure": {"cell": {"a": 7.08, "b": 11.839, "c": 5.819, "beta": 115.08}, "sites": [["Tl", "4a", 0, 0.1633, 0], ["B", "4a", 0.0353, 0.4794, 0.5967], ["S", "4a", 0.1989, 0.4478, 0.9462], ["S", "4a", 0.2916, 0.069, 0.5608], ["S", "4a", 0.423, 0.1554, 0.9038]], "relaxed_in": "r²SCAN", "starting_structure": "a calculated one from the Alexandria database"}, "ground_state": {"method": "r²SCAN", "program": "dft", "energy_above_hull_meV_per_atom": 7, "magnetic_order": "none"}, "notes_on_the_results": {"notes": ["Without the coupling, neither edge is a threefold level that lies clear of the other bands, so no split-off energy is given.", "Spins at the valence edge: the band's two branches lie within 1 meV of each other. Near Γ they have no splitting that is linear in k, or one with a coefficient under 0.05 eV Å. The fit gives about 0.017, which is too small to be resolved here.", "Spins at the conduction edge: the band's two branches lie 40 meV apart, with their spins along [0 1 0]. The edge is a valley away from the k-points at which time reversal makes them meet, so it has no linear coefficient. Of such points the band comes nearest to the edge at the zone-boundary point k = (0.5, 0.5, −0.5), 180 meV higher, near which its branches part by 2αk, with α of 0.44 eV Å along [1 0 3], 0.22 along [3 −2 0], and 0.12 at right angles to both."]}, "run_times": {"this_property": ["r²SCAN+SOC single point with band energies (10 atoms, 48 k-points, with a search for the band edges over many further k-points): 15 s on 16 vCPUs (Intel Xeon)."]}}